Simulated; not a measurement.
{"formula": "Mg2FePt9", "space_group": "P4/mmm", "property": "relaxed structure and formation energy", "method": {"name": "r²SCAN", "program": "our DFT code", "known_error": "On magnetic metals in our tests, it missed measured formation enthalpies by 0.08 eV per atom and volumes by 2% on average. Its competing phases and elements may have used any of our builds. Put on one zero, their energies agreed within 0.13 meV per atom in nine of ten, but about one magnetic run in fifty ended in another state."}, "notes": ["A learned potential took the relaxation's first steps, and DFT finished it. No distortion of lower symmetry was looked for, except any that an order of spins or orbitals brings, so the crystal may be unstable against one.", "The values with spin–orbit coupling rest on a further run, with no atom moved and the spins started along c. All the others leave it out. In our tests on six compounds, our DFT code and VASP differed by 0.01 eV per atom on average in the coupling's effect on the formation energy.", "The hull is built from a list of measured and predicted phases of these elements, in the same method. Most of those were relaxed by a learned potential and then loosely by DFT, which in a few left the potential's cell as it was.", "In our tests the cohesive energies of 22 transition metals missed by 0.4 eV per atom on average, and a compound carries its elements' errors in proportion.", "The states at the Fermi level are averaged over about 0.1 eV.", "A label such as Pt1 counts that element's sites, in the structure's order.", "The formation energy is relative to hcp Mg, ferromagnetic bcc Fe and fcc Pt.", "Our list of phases has no other structure of this formula, so none was compared.", "r²SCAN puts the magnetic metals Cr, Fe and Co too low in energy beside many of their compounds, so one that has been made can seem unstable, most of all where that element is among its competing phases. In our tests, the formation energies of CoSb, Co₂P, Zr₂Co, HfCo₂, FeGe, FeSi and Cr₃Si lay about 0.1 to 0.2 eV per atom above measured ones, but those of Pt's alloys with Cr or Fe (CrPt₃, FePt, FePt₃ and Fe₃Pt) lay about as far below.", "r²SCAN can give a metal moments that are too large, or that the real one lacks, and can choose the wrong order."], "values": {"formation_energy_eV_per_atom": -0.521, "energy_above_hull_meV_per_atom": 1, "cohesive_energy_eV_per_atom": 5.46, "band_gap_eV": 0.0, "states_at_fermi_level_per_eV_per_atom": 0.81, "unenhanced_sommerfeld_coefficient_mJ_per_K2_per_mol_of_atoms": 1.91, "density_g_per_cm3": 17.18, "volume_Å3_per_atom": 14.98, "magnetic_order": "antiferromagnetic", "kind_of_order_is_decided_in_this_method": true, "net_moment_μB_per_formula_unit": 0.0, "formation_energy_with_spin_orbit_eV_per_atom": -0.496, "band_gap_with_spin_orbit_eV": 0.0, "states_at_fermi_level_with_spin_orbit_per_eV_per_atom": 0.81, "dimensions_of_bonding": 3, "is_polar": false, "nearest_neighbours_Å": {"Fe–Pt": 2.73, "Pt–Pt": 2.73, "Mg–Pt": 2.77}, "neighbours": {"Mg": "12 Pt (8 at 2.77 and 4 at 2.80 Å) [cuboctahedron]", "Fe": "12 Pt (8 at 2.73 and 4 at 2.77 Å) [cuboctahedron]", "Pt1": "8 Pt at 2.73 Å and 4 Fe at 2.77 Å [cuboctahedron]", "Pt2": "8 Pt (4 at 2.77 and 4 at 2.78 Å) and 4 Mg at 2.77 Å [cuboctahedron]", "Pt3": "4 Mg at 2.77 Å and 8 Pt (4 at 2.78 and 4 at 2.79 Å) [cuboctahedron]", "Pt4": "2 Fe at 2.73 Å, 8 Pt (2 at 2.73, 4 at 2.77 and 2 at 2.79 Å) and 2 Mg at 2.80 Å [cuboctahedron]"}, "shortest_distances_of_other_pairs_Å": {"Mg–Fe": 3.9, "Mg–Mg": 3.92, "Fe–Fe": 3.92}, "lowest_mixture_of_other_formulas": [{"formula": "Mg3FePt12", "space_group": "P4/mmm", "share_of_atoms": 0.667, "formation_energy_eV_per_atom": -0.547, "structure_is_from": "Alexandria"}, {"formula": "MgFePt6", "space_group": "P4/mmm", "share_of_atoms": 0.333, "formation_energy_eV_per_atom": -0.471, "structure_is_from": "OQMD"}], "energy_above_that_mixture_meV_per_atom": 1}, "structure": {"cell": {"a": 3.916, "c": 11.725}, "sites": [["Mg", "2g", 0, 0, 0.3327], ["Fe", "1a", 0, 0, 0], ["Pt", "1c", 0.5, 0.5, 0], ["Pt", "2e", 0, 0.5, 0.5], ["Pt", "2h", 0.5, 0.5, 0.3318], ["Pt", "4i", 0, 0.5, 0.162]], "relaxed_in": "r²SCAN", "before_relaxation": {"source": "a calculated one from the Alexandria database", "space_group": "P4/mmm", "cell": {"a": 3.947, "c": 11.821}, "sites": [["Mg", "2g", 0, 0, 0.3325], ["Fe", "1a", 0, 0, 0], ["Pt", "1c", 0.5, 0.5, 0], ["Pt", "2e", 0, 0.5, 0.5], ["Pt", "2h", 0.5, 0.5, 0.3316], ["Pt", "4i", 0, 0.5, 0.1617]]}}, "notes_on_the_results": {"notes": ["The relaxed crystal is itself among the listed phases, one from Alexandria."]}, "run_times": {"relaxation_and_ground_state": ["The learned potential PET-OMat, first guess at the structure, which DFT may not use (12 atoms): 9 s on 4 vCPUs (Intel Xeon).", "Our DFT code, r²SCAN single point, 3 runs (12 atoms): from 13 s (256 k-points, light settings) to 19 s (256 k-points, spin-polarised, light settings) on 4 vCPUs, summing to 48 s.", "Our DFT code, r²SCAN single point, 9 runs (spin-polarised): from 11 s (12 atoms, 486 k-points) to 82 s (48 atoms, 64 k-points, light settings) on 16 vCPUs (AMD EPYC), summing to 4.2 min.", "Our DFT code, r²SCAN relaxation (12 atoms, 196 k-points, spin-polarised, 5 steps): 14 s on 16 vCPUs (AMD EPYC).", "Our DFT code, r²SCAN single point with band energies (24 atoms, 324 k-points, bands at 77 k-points, spin-polarised): 61 s on 16 vCPUs (AMD EPYC).", "Our DFT code, r²SCAN single point with density of states (24 atoms, 98 k-points, 784-point k-mesh for the density of states, spin-polarised): 45 s on 16 vCPUs (AMD EPYC).", "Our DFT code, r²SCAN+SOC single point with density of states (24 atoms, 98 k-points, 784-point k-mesh for the density of states): 2.6 min on 16 vCPUs (AMD EPYC).", "Together these used 2.4 vCPU-hours."]}}